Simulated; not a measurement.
{"series": "Mo adatoms on Cu(100), with a pseudomorphic cap beneath them", "what_changes": "the cap", "about": "These values are gathered from the members' own records, and the series may have further members that aren't given here. A pair of members is compared in the methods that have both. The methods disagree on it if two put it in opposite orders, each by more than any stated margin, and it's otherwise too close to tell if one is within that margin. Signs are counted likewise. A percentage is null where the mean size is within the margin. Agreement between methods doesn't show that they're right.", "quantities": [{"quantity": "barrier for hopping, in the easiest direction, in eV", "methods_and_checks": [{"for": ["none"], "about": "Plane-wave PAW in the DFT code. Sites and paths were searched on a learned potential that was corrected to each member's first method, and were converged in every semilocal one, while any hybrid's values are single points. A barrier for hopping is the highest saddle on the lowest route that was found from the adatom's lowest site to a copy of it, less that site's energy. On flat faces, mostly of metals, r²SCAN+rVV10's barriers have a median error of 26% against 87 measurements, which misses our mark of 20%."}, {"for": ["1 Co layer", "2 Co layers"], "about": "Plane-wave PAW in the DFT code. Sites and paths were searched on a learned potential that was corrected to each member's first method, and were converged in every semilocal one, while any hybrid's values are single points. A barrier for hopping is the highest saddle on the lowest route that was found from the adatom's lowest site to a copy of it, less that site's energy. On flat faces, mostly of metals, r²SCAN+rVV10's barriers have a median error of 26% against 87 measurements, which misses our mark of 20%. No strained, capped, alloyed or partly covered metal was among them."}], "members": [{"member": "none", "r²SCAN+rVV10": 0.429, "PBEsol": 0.58, "RPBE": 0.447}, {"member": "1 Co layer", "note": "Its own record lists a doubt, and the adatom is only metastable on the surface.", "PBEsol": 0.893, "r²SCAN+rVV10": 0.539, "RPBE": 0.688}, {"member": "2 Co layers", "note": "Its own record lists a doubt.", "PBEsol": 0.655, "r²SCAN+rVV10": 0.387, "RPBE": 0.575}], "agreement": {"margin": 0.02, "all methods": {"on_each_member's_sign": {"agree": 3, "disagree": 0}, "on_each_pair's_order": {"agree": 2, "disagree": 1}}, "PBEsol against r²SCAN+rVV10": {"on_each_member's_sign": {"agree": 3, "disagree": 0}, "on_each_pair's_order": {"agree": 2, "disagree": 1}, "mean_difference": 0.258, "mean_absolute_difference_as_percent_of_the_mean_size": 57.0, "mean_absolute_difference_in_changes_between_members_as_percent_of_their_mean_size": 133.6}, "RPBE against r²SCAN+rVV10": {"on_each_member's_sign": {"agree": 3, "disagree": 0}, "on_each_pair's_order": {"agree": 2, "disagree": 1}, "mean_difference": 0.118, "mean_absolute_difference_as_percent_of_the_mean_size": 26.2, "mean_absolute_difference_in_changes_between_members_as_percent_of_their_mean_size": 111.8}}}, {"quantity": "barrier for exchange with a surface atom, in eV", "methods_and_checks": [{"for": ["none"], "about": "Plane-wave PAW in the DFT code. Sites and paths were searched on a learned potential that was corrected to each member's first method, and were converged in every semilocal one, while any hybrid's values are single points. In an exchange the adatom takes a surface atom's place, and that atom becomes the adatom. On flat faces, mostly of metals, r²SCAN+rVV10's barriers have a median error of 26% against 87 measurements, which misses our mark of 20%."}, {"for": ["1 Co layer", "2 Co layers", "1 Zn layer"], "about": "Plane-wave PAW in the DFT code. Sites and paths were searched on a learned potential that was corrected to each member's first method, and were converged in every semilocal one, while any hybrid's values are single points. In an exchange the adatom takes a surface atom's place, and that atom becomes the adatom. On flat faces, mostly of metals, r²SCAN+rVV10's barriers have a median error of 26% against 87 measurements, which misses our mark of 20%. No strained, capped, alloyed or partly covered metal was among them."}], "members": [{"member": "none", "r²SCAN+rVV10": 0.941, "PBEsol": 0.758, "RPBE": 0.703}, {"member": "1 Co layer", "note": "Its own record lists a doubt, and the adatom is only metastable on the surface.", "PBEsol": 0.495, "r²SCAN+rVV10": 0.902, "RPBE": 0.389}, {"member": "2 Co layers", "note": "Its own record lists a doubt.", "PBEsol": 0.524, "r²SCAN+rVV10": 0.93, "RPBE": 0.425}, {"member": "1 Zn layer", "note": "Its own record lists a doubt, and the adatom is only metastable on the surface. In r²SCAN+rVV10, PBEsol and RPBE its slab has a lower, reconstructed top layer, from which any adsorption energy counts.", "r²SCAN+rVV10": 0.588, "PBEsol": 0.532, "RPBE": 0.404}], "agreement": {"margin": 0.02, "all methods": {"on_each_member's_sign": {"agree": 4, "disagree": 0}, "on_each_pair's_order": {"agree": 3, "disagree": 1, "too_close_to_tell": 2}}, "PBEsol against r²SCAN+rVV10": {"on_each_member's_sign": {"agree": 4, "disagree": 0}, "on_each_pair's_order": {"agree": 3, "disagree": 1, "too_close_to_tell": 2}, "mean_difference": -0.263, "mean_absolute_difference_as_percent_of_the_mean_size": 31.3, "mean_absolute_difference_in_changes_between_members_as_percent_of_their_mean_size": 117.4}, "RPBE against r²SCAN+rVV10": {"on_each_member's_sign": {"agree": 4, "disagree": 0}, "on_each_pair's_order": {"agree": 4, "disagree": 0, "too_close_to_tell": 2}, "mean_difference": -0.36, "mean_absolute_difference_as_percent_of_the_mean_size": 42.8, "mean_absolute_difference_in_changes_between_members_as_percent_of_their_mean_size": 115.4}}}, {"quantity": "adsorption energy, in eV", "methods_and_checks": ["Plane-wave PAW in the DFT code. Sites and paths were searched on a learned potential that was corrected to each member's first method, and were converged in every semilocal one, while any hybrid's values are single points. An adsorption energy is from the clean slab and the free atom, and is negative where the atom binds. Against 26 measured adsorption energies of metal atoms, nearly all on metals, r²SCAN+rVV10's median error is 26% (0.53 eV; always guessing the measured median gives 15%), and it binds too strongly in 21. That misses our mark of 10%."], "members": [{"member": "none", "r²SCAN+rVV10": -2.67, "PBEsol": -3.159, "RPBE": -2.176}, {"member": "1 Co layer", "note": "Its own record lists a doubt, and the adatom is only metastable on the surface.", "PBEsol": -6.04, "r²SCAN+rVV10": -3.656, "RPBE": -4.261}, {"member": "2 Co layers", "note": "Its own record lists a doubt.", "PBEsol": -5.257, "r²SCAN+rVV10": -3.118, "RPBE": -3.523}, {"member": "1 Zn layer", "note": "Its own record lists a doubt, and the adatom is only metastable on the surface. In r²SCAN+rVV10, PBEsol and RPBE its slab has a lower, reconstructed top layer, from which any adsorption energy counts.", "r²SCAN+rVV10": -2.464, "PBEsol": -2.928, "RPBE": -2.055}, {"member": "2 Zn layers", "note": "Its own record lists a doubt, and the adatom is only metastable on the surface. A rearranged structure has an adsorption energy of -4.75 eV in r²SCAN+rVV10. In r²SCAN+rVV10, PBEsol and RPBE its slab has a lower, reconstructed top layer, from which any adsorption energy counts.", "r²SCAN+rVV10": -2.773, "PBEsol": -3.514, "RPBE": -2.483}, {"member": "1 Pd layer", "note": "Its own record lists a doubt, and the adatom is only metastable on the surface. In r²SCAN+rVV10, PBEsol and RPBE its slab has a lower, reconstructed top layer, from which any adsorption energy counts.", "r²SCAN+rVV10": -3.115, "PBEsol": -4.249, "RPBE": -2.937}, {"member": "2 Pd layers", "note": "Its own record lists a doubt. In r²SCAN+rVV10, PBEsol and RPBE its slab has a lower, reconstructed top layer, from which any adsorption energy counts.", "r²SCAN+rVV10": -3.9, "PBEsol": -4.95, "RPBE": -3.665}], "agreement": {"margin": 0.02, "all methods": {"on_each_member's_sign": {"agree": 7, "disagree": 0}, "on_each_pair's_order": {"agree": 18, "disagree": 2, "too_close_to_tell": 1}}, "PBEsol against r²SCAN+rVV10": {"on_each_member's_sign": {"agree": 7, "disagree": 0}, "on_each_pair's_order": {"agree": 18, "disagree": 2, "too_close_to_tell": 1}, "mean_difference": -1.2, "mean_absolute_difference_as_percent_of_the_mean_size": 38.7, "mean_absolute_difference_in_changes_between_members_as_percent_of_their_mean_size": 142.7}, "RPBE against r²SCAN+rVV10": {"on_each_member's_sign": {"agree": 7, "disagree": 0}, "on_each_pair's_order": {"agree": 19, "disagree": 1, "too_close_to_tell": 1}, "mean_difference": 0.0851, "mean_absolute_difference_as_percent_of_the_mean_size": 12.1, "mean_absolute_difference_in_changes_between_members_as_percent_of_their_mean_size": 76.0}}}]}